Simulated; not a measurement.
{"formula": "Ag2GeS3", "space_group": "Cmc2_1", "property": "barrier to an ion's migration", "of": {"ion": "Ag", "charge": 1, "mechanism": "vacancy", "path": "the easiest"}, "method": {"name": "HSE06 in a supercell, on paths from nudged elastic bands in the learned potential PET-MAD", "program": "The DFT code, with UPET 0.3.1 and ASE 3.30 for the paths", "known_error": "In our tests on 21 barriers of charged defects in insulators, nearly all of them vacancies, HSE06 missed the measured one by 0.16 eV on average and was too low in 17, where r²SCAN missed by 0.13 eV."}, "notes": ["The barrier is the least energy, above the lowest form of one isolated vacancy, at which the hops that were found join into an endless path. The energy to make the vacancy, its binding to other defects, and zero-point motion are left out.", "The supercell has 48 atoms and repeats every 9.5 Å, with the crystal's lattice held. The vacancy is made by removing Ag⁺, against a uniform background charge, so no polaron goes with it. The lattice is r²SCAN's, and HSE06's own could give another barrier. The potential has no notion of charge, so its own energies may be those of another charge.", "The potential's own figures and the size corrections come from structures that the learned potential PET-MAD relaxed and DFT didn't. The potential was trained on r²SCAN, and has no notion of charge.", "Each energy has its own size correction, for the strain between the defect and its periodic copies, which the potential finds in a cell of 288 atoms.", "HSE06 samples the supercell's whole zone with a mesh of 4 k-points.", "The search follows a limited number of forms and hops, and can miss a lower path.", "Fixed settings of the search for hops, unless a run says otherwise: BFGS relaxes the defect's forms to 0.015 eV/Å or for 150 steps, whichever comes first. Each hop is first relaxed halfway along, in up to 5 of the roomiest ways past the atoms in between. Only hops that may bear on a barrier, and a few more, get a band, by one of those ways. Another way gets one only if its middle lies below that band's top, so a lower way can be missed. A band starts with 5 to 9 images between its ends, and has springs of 1 eV/Å² and the improved tangent. FIRE moves it to 0.3 eV/Å or for 25 steps, and then, with its top image climbing and looser limits for the others, to 0.04 eV/Å or for 80 steps. A band that passes a resting place is split there. A top image that hasn't settled is then moved on its own, by BFGS. A hop is given up if its ends relax to other places, if over 0.12 eV/Å is left on its top image, or if an atom jumps over 2.2 Å between images. In a larger cell BFGS relaxes each form and saddle to 0.01 eV/Å or for 110 steps, with a saddle kept from moving along its band. Any band still running 120 minutes into the search is stopped, and so is any relaxation at 180 minutes.", "Fixed settings of DFT's correction of a hop: it takes up to 10 quasi-Newton steps, which start from the potential's force constants and move no atom over 0.2 Å. They end once the next is predicted to change the energy by under 0.02 eV, or 0.06 after the last that is allowed, and that change is added. A saddle whose first forces reach 0.15 eV/Å (rms) is also tested by a step off it, if any step is left. HSE06 takes its own such steps after the semilocal functional's, from that one's geometry and force constants wherever it has settled the cell.", "The remaining notes are on the crystal's structure and ground state.", "r²SCAN puts Cu's and Ag's filled d levels too high, so such a compound's gap is typically 0.6 to 1.1 eV too narrow, and can close."], "caution": "The crystal's structure or ground state is in some doubt; see the notes after the results.", "values": {"barrier_eV": 0.31, "path_crosses_the_crystal": "along c", "hops_calculated_in_DFT": [{"between": "two Ag sites", "length_Å": 3.84, "direction": "in the bc plane", "saddle_above_the_lowest_form_eV": 0.31}], "neighbours_of_the_moving_ion": {"at_the_limiting_saddle": "3 S at 2.39 to 2.72 Å, 1 more S at 2.97 Å and 2 Ge at 3.40 to 3.91 Å", "nearest_other_atom_there": "Ag at 3.17 Å", "nearest_S_there_had_they_not_moved": "2.14 to 2.73 Å", "nearest_S_when_it_is_on_its_lattice_site": "4 at 2.52 to 2.59 Å"}, "size_correction_in_the_barrier_eV": -0.06, "by_the_learned_potential_alone": {"barrier_eV": 0.29, "energies_along_the_limiting_hop_without_size_correction_eV": [0.0, 0.06, 0.13, 0.23, 0.35, 0.3, 0.2, 0.08, 0.0], "limiting_hop_bows_by_Å": 0.6}}, "structure": {"cell": {"a": 11.814, "b": 7.04, "c": 6.451}, "sites": [["Ag", "8b", 0.1549, 0.1475, 0], ["Ge", "4a", 0, 0.3407, 0.4713], ["S", "4a", 0, 0.3592, 0.8348], ["S", "8b", 0.1565, 0.1956, 0.3889]], "relaxed_in": "r²SCAN", "starting_structure": "a calculated one from the Materials Project"}, "ground_state": {"method": "r²SCAN", "program": "dft", "energy_above_hull_meV_per_atom": 5, "magnetic_order": "none"}, "notes_on_the_results": {"notes": ["For comparison, r²SCAN by the DFT code puts the limiting saddle 0.30 eV above the same form of the vacancy, with the same correction for the cell's size, where HSE06 has 0.31. r²SCAN's forces were already small for the vacancy and the saddle, which it left as the potential had relaxed them.", "On the vacancy as the potential had relaxed it, HSE06 found forces of 0.14 eV/Å (rms), and took 1 step, which moved atoms by up to 0.06 Å. On the saddle as the potential had relaxed it, HSE06 found forces of 0.15 eV/Å (rms), and took 1 step, which moved atoms by up to 0.07 Å.", "Of 6 candidate hops, the potential has a finished band for 5. With no correction for the cell's size, it has the limiting hop's top at 0.35 eV. The lowest hops that this calculation left to the potential are one of 3.66 Å along a, with its top at 0.29 eV; one of 4.19 Å, at 0.48 eV; one of 4.18 Å in the ab plane, at 0.49 eV. Those with no finished band include one of 5.92 Å in the bc plane, whose roughly relaxed middle lies at 1.15 eV.", "HSE06's barrier was sought only for the easiest path. In the semilocal functional, the easiest path takes 0.30 eV, and joining hops into one network in all three directions takes 0.39 eV, by a calculation that rests partly on structures which only the potential relaxed.", "In the supercell the potential has 0.35 eV for the saddle that limits its own easiest path, and on the same structures, with no atom moved, a second potential, PET-OMat, has 0.38 eV.", "The remaining notes are on the crystal's structure and ground state.", "The crystal lies 5 meV per atom above another structure of this formula, one from our own calculations in space group Cc."]}, "run_times": {"this_property": ["HSE06 single point, 5 runs: from 32 s (12 atoms, 36 k-points) to 68 s (47 atoms, 4 k-points, charged cell) on 16 vCPUs (AMD EPYC), summing to 4.5 min.", "r²SCAN single point, 3 runs: from 9 s (12 atoms, 36 k-points) to 32 s (47 atoms, 4 k-points, charged cell) on 4 vCPUs (AMD EPYC), summing to 73 s.", "The learned potential PET-MAD, relaxations and nudged elastic bands for a vacancy's hops, then single points of the smaller cell in PET-OMat (47 atoms, at least 5 paths, minima and saddles relaxed again with 287 atoms): 3.6 min on 16 vCPUs (AMD EPYC).", "The learned potential PET-MAD, finite-difference Hessian to precondition DFT's steps, 2 runs (47 atoms): 32 to 34 s each on 4 vCPUs (AMD EPYC).", "Together these used 2.3 vCPU-hours."]}}